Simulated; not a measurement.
{"formula": "Mn3Rh2Se8", "space_group": "C2/m", "property": "band gap and magnetic moments under pressure", "method": {"name": "r²SCAN, from cells of slightly less and more volume with the shape and atoms relaxed, at 0 K", "program": "dft", "known_error": "In our tests of r²SCAN on nine mostly stiff crystals without moments, the gap's dE/d ln V was on average 1.0 eV from the measured one and its dE/dP 7 meV per GPa, though a soft crystal's error per GPa can be many times that, and those tests say nothing of a magnet's slopes."}, "notes": ["The remaining notes are on the crystal's structure and ground state.", "r²SCAN can choose the wrong magnetic order, or give one to a crystal that really has none."], "caution": "The crystal's structure or ground state is in some doubt; see the notes after the results.", "structure": {"cell": {"a": 12.614, "b": 7.272, "c": 6.535, "beta": 109.35}, "sites": [["Mn", "2a", 0, 0, 0], ["Mn", "4h", 0, 0.2515, 0.5], ["Rh", "4i", 0.2512, 0, 0.5118], ["Se", "4i", 0.118, 0, 0.728], ["Se", "4i", 0.3775, 0, 0.2857], ["Se", "8j", 0.1284, 0.2403, 0.2819]], "relaxed_in": "r²SCAN", "starting_structure": "a calculated one from the Alexandria database"}, "values": {"gap_slope_with_pressure_meV_per_GPa": -37.9, "gap_slope_with_log_volume_eV": 1.51, "least_direct_gap_slope_with_log_volume_eV": 1.51, "log_moment_slope_with_log_volume": 0.32, "hydrostatic_bulk_modulus_GPa": 39.9}, "ground_state": {"method": "r²SCAN", "program": "dft", "energy_above_hull_meV_per_atom": 73, "band_gap_eV": 0.34, "magnetic_order": "antiferromagnetic"}, "notes_on_the_results": {"notes": ["With 1% less and more volume (steps of 0.01 in ln V), and the shape and atoms relaxed, in the same magnetic order, the pressure changes by +0.41 and −0.39 GPa, which is a bulk modulus of 39.9 GPa. Each 1% of volume changes a by 0.18%, b by 0.16% and c by 0.65%, and the angles too.", "The r²SCAN gap changes by −15 meV when squeezed and by +15 meV when stretched, so dE/d ln V is 1.51 eV and dE/dP is −37.9 meV per GPa.", "The gap stays direct, so the least direct gap has nearly the same slope.", "The integral of the spin density's size, which is 1.01 μB per atom, changes by −0.32% when squeezed and by +0.32% when stretched, so d ln m/d ln V is 0.32.", "The remaining notes are on the crystal's structure and ground state.", "Without a U, the gap in r²SCAN of a compound with moments on an open d shell can be several times too narrow."]}, "run_times": {"this_property": ["r²SCAN relaxation in a fixed cell, 9 runs (26 atoms, 75 k-points, spin-polarised): from 33 s (1 step) to 2.2 min (5 steps) on 16 vCPUs (AMD EPYC), summing to 11 min.", "r²SCAN single point with band energies, 3 runs (26 atoms, 75 k-points, bands at 39 k-points, spin-polarised): 36 to 51 s each on 16 vCPUs (AMD EPYC), summing to 2.3 min.", "Together these used 3.6 vCPU-hours."]}}